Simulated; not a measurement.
{"formula": "InBr2Cl", "space_group": "C2", "property": "refractive index and optical absorption", "method": {"name": "r²SCAN+rVV10 by independent particles, moved to HSE06's gap, without excitons, local fields, phonons or spin–orbit coupling", "program": "dft", "known_error": "In our tests on 54 crystals with direct gaps over 1.2 eV, it missed the refractive index measured below the gap by 3% on average, while Abbe numbers were about a quarter too high, and absorption near the edge was often only half the measured."}, "notes": ["Local fields would lower the index and the absorption most for light polarised perpendicular to its layers. In our tests on four layered semiconductors, that index less the one within the layers was 0.2 to 0.6 too high, so a large birefringence may be half the real one, and a small one many times too small or of the wrong sign.", "The onsets share the error of HSE06's gap. In our tests on 31 oxides and halides of Zn, Cd, Ga, In, Ge, Sn or Sb, HSE06's gap was nearly always narrower than the measured one, by 0.55 eV on average.", "The remaining notes are on the crystal's structure and ground state.", "The gap of a halide in r²SCAN+rVV10 is typically 25 to 35% too narrow, by our tests."], "values": {"refractive_index_at_long_wavelengths": 1.94, "electronic_permittivity": 3.77, "refractive_index_at_589_nm": 1.99, "refractive_index_at_589_nm_by_polarisation": {"at 15° from c": 1.97, "at 33° from a": 2.0, "along b": 2.01}, "birefringence_at_long_wavelengths": 0.033, "birefringence_at_589_nm": 0.037, "abbe_number": 24, "onset_of_direct_absorption_at_1_per_μm_eV": 4.17, "onset_above_band_gap_eV": 0.31, "onset_of_direct_absorption_at_10_per_μm_eV": 4.58, "direct_absorption_at_589_nm_per_μm": 0, "efficiency_of_an_ideal_solar_cell_0.5_μm_thick_by_direct_absorption_percent": 0.0}, "structure": {"cell": {"a": 6.572, "b": 11.563, "c": 6.534, "beta": 108.16}, "sites": [["In", "2a", 0, 0, 0], ["In", "2a", 0, 0.3336, 0], ["Br", "4c", 0.232, 0.1653, 0.2519], ["Br", "4c", 0.2506, 0.3394, 0.748], ["Cl", "4c", 0.2466, 0.4878, 0.2276]], "relaxed_in": "r²SCAN+rVV10", "starting_structure": "a calculated one from the Open Quantum Materials Database"}, "ground_state": {"method": "r²SCAN+rVV10", "program": "dft", "energy_above_hull_meV_per_atom": 3, "magnetic_order": "none"}, "notes_on_the_results": {"notes": ["Every transition is moved up by 0.68 eV, which makes the least direct gap 4.04 eV, as in HSE06. The band gap in HSE06 is 3.86 eV, and without phonons nothing is absorbed between the two.", "The transition across r²SCAN+rVV10's least direct gap, at Γ, is allowed: its Kane energy 2|p|²/m is 1.08 eV, as a mean over polarisations.", "Some polarisation reaches 1 per μm at 4.06 eV, and at 4.27 eV all of them do, a spread of 0.20 eV. The first polarisation lies at 38° from c and the last along b, 90° apart.", "Up to 11 eV, the mean ε₂, smoothed by 0.1 eV, has peaks of 2.3 at 5.4 eV, 3.5 at 6.3 eV, 6.7 at 7.7 eV and 5.5 at 8.5 eV."]}, "run_times": {"this_property": ["HSE06 single point with band energies (8 atoms, 3×3×3 k-mesh, bands at 7 k-points): 13 s on 16 vCPUs (AMD EPYC).", "r²SCAN+rVV10 single point with independent-particle optics (8 atoms, 80 k-points, 76 bands, k·p interpolation between the k-points): 78 s on 4 vCPUs (Intel Xeon).", "r²SCAN+rVV10 single point with independent-particle optics (8 atoms, 80 k-points, 1 k-point for the optics, 18 empty bands): 53 s on 4 vCPUs (Intel Xeon).", "Together these used 12 vCPU-minutes."]}}